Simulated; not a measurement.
{"formula": "Tl2AcSbTe4", "space_group": "P2/m", "property": "orbital make-up of the electronic states", "method": {"name": "r²SCAN+rVV10, with Löwdin's projections of the states", "program": "our DFT code", "known_error": "In our tests on 61 crystals, our DFT code and VASP agreed within 0.05 eV on a centre and 1 point on a share nine times in ten, but another choice of orbitals often changes a share by 10 to 60% of itself, and typically moves a centre by 0.1 eV, or by 0.3 for an early metal's d and 0.7 for a metal's p."}, "notes": ["Our DFT code projects the states on free atoms' orbitals, made orthogonal by Löwdin's method, and our own script averages over energy, so counts and shares are approximate.", "A shell's centre is the mean energy of the middle 80% of its filled states, over all its element's atoms, and its marks are the means around their 10% and 90% points. Its count includes its share of the bonds, so a formally empty shell has one too.", "The shares of the highest filled and the lowest empty state are means over any states that are degenerate with them. Those within 0.3 eV can differ, since a flatter band nearby can outweigh that state.", "The rest of the states lies in shells that aren't named, such as most elements' outer s, or in no orbital, as between the atoms. Most metals' empty p shells aren't projected on, so their neighbours' counts and shares take in part of that weight.", "The d shell of Ac is wide enough to take in part of the neighbours' states, so its weight in the filled states can be too high.", "The f shell of Ac is empty in the free atom, so its count is mixed in from other states, and its weight in the filled states depends much on the projection.", "r²SCAN puts the empty f levels of Ac too low, so their share of the lowest empty states can be too high.", "These states are calculated without spin–orbit coupling, which would split Sb 5p, Te 5p and Tl 6p, and could mix or swap the make-up of the band edges.", "The remaining notes are on the crystal's structure and ground state.", "Without spin–orbit coupling, a narrow gap in r²SCAN+rVV10 of a compound of Sb, Te, Hg or Tl can be too wide as well as too narrow.", "With spin–orbit coupling a gap in r²SCAN+rVV10 is usually too narrow, so it needn't be nearer the real one than the gap without."], "structure": {"cell": {"a": 8.042, "b": 4.609, "c": 8.371, "beta": 108.44}, "sites": [["Tl", "1a", 0, 0, 0], ["Tl", "1e", 0.5, 0.5, 0], ["Ac", "1f", 0, 0.5, 0.5], ["Sb", "1g", 0.5, 0, 0.5], ["Te", "2m", 0.2594, 0, 0.7295], ["Te", "2n", 0.2759, 0.5, 0.2796]], "relaxed_in": "r²SCAN+rVV10", "starting_structure": "a calculated one from the Alexandria database"}, "values": {"filled_shells": {"Tl 6s": {"electrons_per_atom": 1.9, "centre_eV": -5.11, "lower_mark_eV": -6.2, "upper_mark_eV": -1.1}, "Tl 6p": {"electrons_per_atom": 1.1, "centre_eV": null, "lower_mark_eV": null, "upper_mark_eV": -1.5}, "Ac 6d": {"electrons_per_atom": 1.9, "centre_eV": null, "lower_mark_eV": null, "upper_mark_eV": -1.1}, "Ac 5f": {"electrons_per_atom": 0.4, "centre_eV": -3.41, "lower_mark_eV": -10.6, "upper_mark_eV": -1.0}, "Sb 5s": {"electrons_per_atom": 1.9, "centre_eV": -9.04, "lower_mark_eV": -12.0, "upper_mark_eV": -2.3}, "Sb 5p": {"electrons_per_atom": 2.6, "centre_eV": null, "lower_mark_eV": null, "upper_mark_eV": -2.5}, "Te 5s": {"electrons_per_atom": 1.7, "centre_eV": -10.89, "lower_mark_eV": -12.0, "upper_mark_eV": -8.5}, "Te 5p": {"electrons_per_atom": 4.4, "centre_eV": -2.3, "lower_mark_eV": -4.8, "upper_mark_eV": -1.1}}, "shares_within_0.3_eV_of_the_valence_band_top_percent": {"Te 5p": 64, "Tl 6s": 23, "Ac 5f": 5, "Ac 6d": 2, "Te 5s": 2, "Tl 6p": 2, "Sb 5p": 1, "the rest": 1}, "shares_within_0.3_eV_of_the_conduction_band_bottom_percent": {"Sb 5p": 42, "Tl 6p": 24, "Te 5p": 15, "Te 5s": 11, "Ac 5f": 3, "Ac 6d": 1, "Tl 6s": 1, "the rest": 3}, "shares_of_the_highest_filled_state_percent": {"Te 5p": 66, "Tl 6s": 25, "Ac 5f": 6, "Te 5s": 2, "Sb 5p": 1, "the rest": 1}, "shares_of_the_lowest_empty_state_percent": {"Sb 5p": 46, "Tl 6p": 25, "Te 5s": 12, "Te 5p": 11, "Ac 5f": 4, "the rest": 3}}, "ground_state": {"method": "r²SCAN+rVV10", "program": "our DFT code", "energy_above_hull_meV_per_atom": 56, "magnetic_order": "none"}, "notes_on_the_results": {"notes": ["Part of Tl 6p lies far down, among the s bands, which pull its lower mark down to −11.2 eV, and can pull its centre too, which comes out at −3.89 eV, so neither is given as a value.", "Part of Ac 6d lies far down, among the s bands, which pull its lower mark down to −11.0 eV, and can pull its centre too, which comes out at −3.45 eV, so neither is given as a value.", "Part of Sb 5p lies far down, among the s bands, which pull its lower mark down to −8.5 eV, and can pull its centre too, which comes out at −3.87 eV, so neither is given as a value.", "Energies are from the valence-band top, and states are counted down to −12 eV, or −17 for Tl 6s, Tl 6p, Ac 6d, Sb 5s, Sb 5p, Te 5s and Te 5p. A shell may have gaps between its marks, so its centre is a mean and needn't be a level. Weight in a distant band can pull a mark far out, and the centre too."]}, "run_times": {"this_property": ["Our DFT code, r²SCAN+rVV10 single point with density of states (8 atoms, 112 k-points, 672-point k-mesh for the density of states): 51 s on 16 vCPUs (Intel Xeon)."]}}